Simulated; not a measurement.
{"series": "Ions by the loss of I from SnBrₙI, in the gas", "what_changes": "the number of Br ligands, n", "about": "These values are gathered from the members' own records, and the series may have further members that aren't given here. A pair of members is compared in the methods that have both. The methods disagree on it if two put it in opposite orders, each by more than any stated margin, and it's otherwise too close to tell if one is within that margin. Signs are counted likewise. A percentage is null where the mean size is within the margin. Agreement between methods doesn't show that they're right.", "quantities": [{"quantity": "the threshold at 0 K of dissociative attachment, with the electron on what is lost, in eV", "methods_and_checks": ["A threshold is the least energy that an electron has to bring for the parts at rest, with no barrier or resonance calculated, and a negative one means that the step gives out energy. Single points in PySCF, in a triple-zeta basis with diffuse functions (quadruple zeta for CCSD(T)), on ωB97X-D3(BJ) structures, with a shared spin–orbit shift and, unless the value is vertical, zero-point energy. A member may never have been made. Each ion has the lowest form that any start reached. Other isomers weren't searched for, and may lie lower. Thresholds of attachment aren't checked against measurements."], "members": [{"member": "e⁻ + SnI → Sn + I⁻", "note": "One determinant may give only part of the spin–orbit lowering of the free Sn, so thresholds that produce it may be too high.", "ωB97M-V": -0.26, "PBE0-D3(BJ)": -0.13, "r²SCAN-D4": -0.15, "B2GP-PLYP-D3(BJ)": -0.09, "CCSD(T)": -0.27}, {"member": "e⁻ + SnBrI → SnBr + I⁻", "ωB97M-V": -0.37, "PBE0-D3(BJ)": -0.24, "r²SCAN-D4": -0.28, "B2GP-PLYP-D3(BJ)": -0.17, "CCSD(T)": -0.32}, {"member": "e⁻ + SnBr2I → SnBr2 + I⁻", "ωB97M-V": -2.13, "PBE0-D3(BJ)": -1.97, "r²SCAN-D4": -1.97, "B2GP-PLYP-D3(BJ)": -2.05, "CCSD(T)": -2.16}, {"member": "e⁻ + SnBr3I → SnBr3 + I⁻", "ωB97M-V": -0.65, "PBE0-D3(BJ)": -0.64, "r²SCAN-D4": -0.75, "B2GP-PLYP-D3(BJ)": -0.54, "CCSD(T)": -0.59}], "agreement": {"margin": 0.05, "all methods": {"on_each_member's_sign": {"agree": 4, "disagree": 0}, "on_each_pair's_order": {"agree": 5, "disagree": 0, "too_close_to_tell": 1}}, "PBE0-D3(BJ) against ωB97M-V": {"on_each_member's_sign": {"agree": 4, "disagree": 0}, "on_each_pair's_order": {"agree": 6, "disagree": 0}, "mean_difference": 0.107, "mean_absolute_difference_as_percent_of_the_mean_size": 12.6, "mean_absolute_difference_in_changes_between_members_as_percent_of_their_mean_size": 7.6}, "r²SCAN-D4 against ωB97M-V": {"on_each_member's_sign": {"agree": 4, "disagree": 0}, "on_each_pair's_order": {"agree": 6, "disagree": 0}, "mean_difference": 0.065, "mean_absolute_difference_as_percent_of_the_mean_size": 13.5, "mean_absolute_difference_in_changes_between_members_as_percent_of_their_mean_size": 13.6}, "B2GP-PLYP-D3(BJ) against ωB97M-V": {"on_each_member's_sign": {"agree": 4, "disagree": 0}, "on_each_pair's_order": {"agree": 6, "disagree": 0}, "mean_difference": 0.14, "mean_absolute_difference_as_percent_of_the_mean_size": 16.4, "mean_absolute_difference_in_changes_between_members_as_percent_of_their_mean_size": 7.1}, "CCSD(T) against ωB97M-V": {"on_each_member's_sign": {"agree": 4, "disagree": 0}, "on_each_pair's_order": {"agree": 5, "disagree": 0, "too_close_to_tell": 1}, "mean_difference": 0.0175, "mean_absolute_difference_as_percent_of_the_mean_size": 4.4, "mean_absolute_difference_in_changes_between_members_as_percent_of_their_mean_size": 5.6}}}, {"quantity": "the threshold at 0 K of dissociative ionisation, in eV", "methods_and_checks": ["A threshold is the least energy that an electron has to bring for the parts at rest, with no barrier or resonance calculated, and a negative one means that the step gives out energy. Single points in PySCF, in a triple-zeta basis with diffuse functions (quadruple zeta for CCSD(T)), on ωB97X-D3(BJ) structures, with a shared spin–orbit shift and, unless the value is vertical, zero-point energy. A member may never have been made. Each ion has the lowest form that any start reached. Other isomers weren't searched for, and may lie lower. The check that follows covers only the members that are marked as within it. On 16 measured thresholds of dissociative ionisation (of halomethanes, three hydrides and three carbonyls), ωB97M-V is off by a mean of 0.25 eV (2.1%), which passes the limit of 3% that was set beforehand, as do its trends."], "members": [{"member": "e⁻ + SnI → Sn⁺ + I + 2 e⁻", "ωB97M-V": 9.7, "PBE0-D3(BJ)": 9.99, "r²SCAN-D4": 10.11, "B2GP-PLYP-D3(BJ)": 9.89, "CCSD(T)": 9.8}, {"member": "e⁻ + SnBrI → SnBr⁺ + I + 2 e⁻", "ωB97M-V": 9.66, "PBE0-D3(BJ)": 9.85, "r²SCAN-D4": 9.89, "B2GP-PLYP-D3(BJ)": 9.79, "CCSD(T)": 9.71}, {"member": "e⁻ + SnBr2I → SnBr2⁺ + I + 2 e⁻", "ωB97M-V": 10.27, "PBE0-D3(BJ)": 10.38, "r²SCAN-D4": 10.39, "B2GP-PLYP-D3(BJ)": 10.35, "CCSD(T)": 10.31}, {"member": "e⁻ + SnBr3I → SnBr3⁺ + I + 2 e⁻", "ωB97M-V": 10.53, "PBE0-D3(BJ)": 10.59, "r²SCAN-D4": 10.59, "B2GP-PLYP-D3(BJ)": 10.6, "CCSD(T)": 10.57}], "agreement": {"margin": 0.05, "all methods": {"on_each_member's_sign": {"agree": 4, "disagree": 0}, "on_each_pair's_order": {"agree": 5, "disagree": 0, "too_close_to_tell": 1}}, "PBE0-D3(BJ) against ωB97M-V": {"on_each_member's_sign": {"agree": 4, "disagree": 0}, "on_each_pair's_order": {"agree": 5, "disagree": 0, "too_close_to_tell": 1}, "mean_difference": 0.163, "mean_absolute_difference_as_percent_of_the_mean_size": 1.6, "mean_absolute_difference_in_changes_between_members_as_percent_of_their_mean_size": 24.2}, "r²SCAN-D4 against ωB97M-V": {"on_each_member's_sign": {"agree": 4, "disagree": 0}, "on_each_pair's_order": {"agree": 5, "disagree": 0, "too_close_to_tell": 1}, "mean_difference": 0.205, "mean_absolute_difference_as_percent_of_the_mean_size": 2.0, "mean_absolute_difference_in_changes_between_members_as_percent_of_their_mean_size": 36.5}, "B2GP-PLYP-D3(BJ) against ωB97M-V": {"on_each_member's_sign": {"agree": 4, "disagree": 0}, "on_each_pair's_order": {"agree": 5, "disagree": 0, "too_close_to_tell": 1}, "mean_difference": 0.118, "mean_absolute_difference_as_percent_of_the_mean_size": 1.2, "mean_absolute_difference_in_changes_between_members_as_percent_of_their_mean_size": 12.9}, "CCSD(T) against ωB97M-V": {"on_each_member's_sign": {"agree": 4, "disagree": 0}, "on_each_pair's_order": {"agree": 5, "disagree": 0, "too_close_to_tell": 1}, "mean_difference": 0.0575, "mean_absolute_difference_as_percent_of_the_mean_size": 0.6, "mean_absolute_difference_in_changes_between_members_as_percent_of_their_mean_size": 6.0}}}, {"quantity": "the threshold at 0 K of dissociative attachment, with the electron on what remains, in eV", "methods_and_checks": ["A threshold is the least energy that an electron has to bring for the parts at rest, with no barrier or resonance calculated, and a negative one means that the step gives out energy. Single points in PySCF, in a triple-zeta basis with diffuse functions (quadruple zeta for CCSD(T)), on ωB97X-D3(BJ) structures, with a shared spin–orbit shift and, unless the value is vertical, zero-point energy. A member may never have been made. Each ion has the lowest form that any start reached. Other isomers weren't searched for, and may lie lower. Thresholds of attachment aren't checked against measurements."], "members": [{"member": "e⁻ + SnI → Sn⁻ + I", "ωB97M-V": 1.55, "PBE0-D3(BJ)": 1.58, "r²SCAN-D4": 1.5, "B2GP-PLYP-D3(BJ)": 1.71, "CCSD(T)": 1.43}, {"member": "e⁻ + SnBrI → SnBr⁻ + I", "ωB97M-V": 1.19, "PBE0-D3(BJ)": 1.3, "r²SCAN-D4": 1.23, "B2GP-PLYP-D3(BJ)": 1.39, "CCSD(T)": 1.18}, {"member": "e⁻ + SnBr2I → SnBr2⁻ + I", "ωB97M-V": -0.94, "PBE0-D3(BJ)": -0.73, "r²SCAN-D4": -0.74, "B2GP-PLYP-D3(BJ)": -0.81, "CCSD(T)": -0.95}, {"member": "e⁻ + SnBr3I → SnBr3⁻ + I", "ωB97M-V": -1.74, "PBE0-D3(BJ)": -1.58, "r²SCAN-D4": -1.65, "B2GP-PLYP-D3(BJ)": -1.66, "CCSD(T)": -1.72}], "agreement": {"margin": 0.05, "all methods": {"on_each_member's_sign": {"agree": 4, "disagree": 0}, "on_each_pair's_order": {"agree": 6, "disagree": 0}}, "PBE0-D3(BJ) against ωB97M-V": {"on_each_member's_sign": {"agree": 4, "disagree": 0}, "on_each_pair's_order": {"agree": 6, "disagree": 0}, "mean_difference": 0.128, "mean_absolute_difference_as_percent_of_the_mean_size": 9.4, "mean_absolute_difference_in_changes_between_members_as_percent_of_their_mean_size": 4.9}, "r²SCAN-D4 against ωB97M-V": {"on_each_member's_sign": {"agree": 4, "disagree": 0}, "on_each_pair's_order": {"agree": 6, "disagree": 0}, "mean_difference": 0.07, "mean_absolute_difference_as_percent_of_the_mean_size": 7.0, "mean_absolute_difference_in_changes_between_members_as_percent_of_their_mean_size": 6.7}, "B2GP-PLYP-D3(BJ) against ωB97M-V": {"on_each_member's_sign": {"agree": 4, "disagree": 0}, "on_each_pair's_order": {"agree": 6, "disagree": 0}, "mean_difference": 0.142, "mean_absolute_difference_as_percent_of_the_mean_size": 10.5, "mean_absolute_difference_in_changes_between_members_as_percent_of_their_mean_size": 3.2}, "CCSD(T) against ωB97M-V": {"on_each_member's_sign": {"agree": 4, "disagree": 0}, "on_each_pair's_order": {"agree": 6, "disagree": 0}, "mean_difference": -0.03, "mean_absolute_difference_as_percent_of_the_mean_size": 3.0, "mean_absolute_difference_in_changes_between_members_as_percent_of_their_mean_size": 3.5}}}]}